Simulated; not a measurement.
{"property": "adsorption energy", "adsorbate": "AcOH", "adsorbate_name": "acetic acid", "adsorbate_formula": "C2H4O2", "surface": "bare anatase TiO₂(101)", "series": ["Adsorption of the carboxylic acids, RCOOH, on bare anatase TiO₂(101), changing the group R", "Adsorption of AcOH on bare oxides, changing the oxide", "Adsorption of AcOH on bare TiO₂ and SrTiO₃, changing the form and face"], "definition": "The energy of the slab with one adsorbate, less those of the relaxed clean slab and the free adsorbate, so that a negative one means binding. It has no zero-point, thermal or spin–orbit term.", "method": "Plane-wave PAW DFT, with a dipole correction and Gaussian smearing of 0.01 eV, extrapolated to none. r²SCAN+rVV10 relaxed the slabs at a cutoff of 570 eV with the Γ point. rev-vdW-DF2, RPBE-D3, HSE06-D3 and ωB97M-V are self-consistent single points on those structures, at 510 eV (570 for ωB97M-V). D3 is the dftd3 library's, with zero damping for RPBE and Becke–Johnson damping for HSE06. The free adsorbate is in a box, at Γ. The DFT code's cutoffs are the middle of a smooth edge, and its single points have its search for lower electronic states. The slab's runs have no spin, and that with the adsorbate was tested for a magnetic state.", "slab": "The slab was cut from the bulk crystal, with 4 corrugated layers, of which the lowest is held. Its back is bare and relaxed. Its cell has 96 O and 48 Ti, and one adsorbate on one side, which is 0.86 per nm².", "search": "The learned potential PET-MAD with D3 and another learned potential proposed poses from 240 starts and 48 further moves. DFT took a few steps in 10 trials, and went on to relax 4. The search was for the whole molecule, and didn't look for its reactions, whose products may lie much lower. Starts were put in contact, so a barrier may lie between the gas and a structure here.", "known_errors": "Against 25 measured energies of small molecules on bare MgO, TiO₂ and ZnO, r²SCAN+rVV10 passed our check. It missed them by 0.12 eV on average (20% of their mean), always binding too strongly, and changes between like cases by 0.08 eV (23%). The other methods' errors in the energies were 9% in rev-vdW-DF2, 17% in RPBE-D3, 24% in HSE06-D3 and 19% in ωB97M-V. In 76 adsorptions of molecules on silicon and, less often, its oxide and nitride, mostly weak ones, the mean differences from our values corrected to CCSD(T) were 8% (0.05 eV) for r²SCAN+rVV10, 10% for rev-vdW-DF2, 12% for ωB97M-V, 15% for RPBE-D3 and 17% for HSE06-D3. In 70 random cases, two searches that were at least as thorough as this one differed by over 0.05 eV in five (by up to 1.2 eV, or about 50%), and in a sixth only one of them found a minimum with the molecule whole. So a lower structure is missed in a few per cent or more. In 25 cases, 1.3 to 2 times the area moved the energy by 0.02 eV on average (1%), and 0.19 at most. In 27 cases on nine crystalline faces, a slab half as thick again moved it by 0.01 eV on average (1%) and 0.08 at most, but on rutile TiO₂(110) the thickness moved it by up to 0.3 eV (12%).", "adsorption_energy_eV": {"r²SCAN+rVV10": -1.37, "rev-vdW-DF2": -1.18, "RPBE-D3": -0.98, "HSE06-D3": -1.33, "ωB97M-V": -1.32}, "agreement": "The 5 functionals agree on the sign. They span 0.39 eV, or 28% of r²SCAN+rVV10's value.", "log10_of_the_desorption_rate_per_s": {"about": "Only an estimate, which takes the binding energy for the barrier. Its prefactor of 1e16 per second is assumed, and could be off by two or three powers of ten. Each 0.1 eV of error in the energy is about another, and r²SCAN+rVV10 mostly binds too strongly, so the true rate is probably higher, and may lie outside the range. A reaction may come first.", "150 °C": {"r²SCAN+rVV10": 0, "range_over_the_functionals": [0, 4]}, "300 °C": {"r²SCAN+rVV10": 4, "range_over_the_functionals": [4, 7]}}, "in_r²SCAN+rVV10": {"geometry": {"about": "A bond here is a distance within 0.4 Å of the sum of two covalent radii, or 0.3 Å with H.", "binding": "1 of its O is bonded to 1 Ti of the surface. It donates 1 hydrogen bond.", "bonds_to_the_surface": {"adsorbate O (which had bonds to 1 C) to surface Ti (which had bonds to 5 O)": {"ang": [2.09], "bond_index_ICOBI": [0.35]}}, "hydrogen_bonds_ang": [{"adsorbate O–H···O": 1.56}], "height_of_its_lowest_O_over_the_outermost_O_ang": 1.2, "its_most_changed_bonds_free_and_adsorbed_ang": {"C–O": [[1.356, 1.297], [1.203, 1.237]], "O–H": [[0.968, 1.017]], "C–C": [[1.496, 1.488]]}, "largest_move_in_the_slab_but_for_H_ang": {"Ti": 0.21}, "shortest_distance_to_its_periodic_images_ang": 8.17}, "parts_of_the_energy_eV": {"straining_the_slab": 0.4, "straining_the_adsorbate": 0.2, "joining_the_two_in_those_shapes": -1.97}, "rVV10's_term_within_the_whole_eV": -0.26, "bader_charges_e": {"net_on_the_adsorbate's_atoms": 0.04, "at_its_closest_bonds_before_and_after": {"adsorbate O (which had bonds to 1 C)": [-1.23, -1.28], "surface Ti (which had bonds to 5 O)": [2.29, 2.36]}}, "dipole_of_the_free_adsorbate_debye": 1.77, "shift_of_the_vacuum_level_on_adsorption_eV": -0.63, "structure": {"about": "In Å, from the slab's nearest atom, with z along the outward normal.", "cell_ang": [[11.325, 0.0, 0.0], [0.0, 10.247, 0.0], [0.0, 0.0, 34.0]], "adsorbate": ["C -3.26 1.73 2.97", "C -2.14 1.62 2.00", "O -1.87 2.54 1.21", "O -1.48 0.50 2.04", "H -4.13 1.28 2.49", "H -3.47 2.77 3.19", "H -3.05 1.17 3.88", "H -0.85 0.40 1.25"], "nearest_atoms_of_the_slab": ["O 0.00 0.00 0.00", "Ti -1.85 3.48 -0.65", "O -3.77 2.99 -0.69", "O 0.07 2.99 -0.70", "O -1.83 5.14 0.08", "O -3.72 0.00 -0.01", "O -1.85 1.55 -1.46", "Ti 0.03 1.19 -1.48", "Ti 0.04 -1.63 -0.89", "O -1.84 -2.12 -0.64", "Ti -3.73 1.17 -1.46", "O 0.06 -0.69 -2.38"]}}, "orbital_levels_from_the_vacuum_eV": {"about": "A thin slab's edges differ from a thick crystal's, and may be those of either face. An empty level within 1.2 eV of the vacuum is left out.", "r²SCAN+rVV10": {"clean_slab_over_the_whole_zone": {"highest_filled": -7.73, "lowest_empty": -4.96}, "free_adsorbate": {"highest_filled": -6.82}, "clean_slab_on_the_mesh": {"highest_filled": -7.85, "lowest_empty": -4.96}, "with_the_adsorbate_on_the_mesh": {"highest_filled": -7.21, "lowest_empty": -4.33, "shares_of_those_on_the_adsorbate": [0.02, 0.0]}}, "HSE06": {"clean_slab_over_the_whole_zone": {"highest_filled": -8.46, "lowest_empty": -4.55}, "free_adsorbate": {"highest_filled": -7.8}, "clean_slab_on_the_mesh": {"highest_filled": -8.58, "lowest_empty": -4.55}, "with_the_adsorbate_on_the_mesh": {"highest_filled": -7.94, "lowest_empty": -3.93, "shares_of_those_on_the_adsorbate": [0.01, 0.0]}}}, "runs_below": "They are those on the slab with its adsorbate, and any that ran out of memory. The references' had like inputs, and are left out with their warnings. The first steps were stopped after six on purpose, which the DFT code can call a failure.", "run_times": ["relaxations with a learned potential, and not DFT (152 atoms): 32 s on one shared H100.", "search for poses with the learned potential PET-MAD-S 1.6.0 and D3 (152 atoms): 2,223 s on 16 vCPUs (AMD EPYC).", "r²SCAN+rVV10 first steps from several poses in the DFT code, 3 runs (152 atoms): 225 to 533 s each on 8 vCPUs (AMD EPYC).", "r²SCAN+rVV10 relaxation, 4 runs (152 atoms): 129 to 322 s each on 8 vCPUs (AMD EPYC).", "r²SCAN+rVV10 single point (152 atoms): 373 s on 8 vCPUs (AMD EPYC).", "rev-vdW-DF2 and RPBE single points (152 atoms): 79 s on 8 vCPUs (Intel Xeon).", "HSE06 single point (152 atoms): 16 s on one H200.", "ωB97M-V single point (152 atoms): 35 s on one H200."]}